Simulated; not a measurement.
{"material": "amorphous Al₀.₆Ta₀.₄O₁.₉ on monolayer WSe₂", "family": "amorphous insulators on monolayer channels", "design": {"channel": "WSe2", "host": "Al", "guest": "Ta", "share": 0.4, "nitrogen": 0}, "what": "one periodic stack of amorphous Al₀.₆Ta₀.₄O₁.₉ and monolayer WSe₂, with two interfaces", "formula": "Al26Ta18W12H8O88Se24", "method": "A stack is periodic, with one perfect trigonal prismatic sheet of 12 formula units between the two faces of a film of the insulator. The film was melted and quenched alone by the learned potential PET-MAD, with every mass set to 25 u, and four hydrogens on each face, which extra anions balance (two H₂O in an oxide). Restraints kept it within 21 Å, the anions apart, and each hydrogen on an anion near its face. That potential, with D3's dispersion, laid the sheet on the film and set the stack's height. Then r²SCAN+rVV10 relaxed its atoms for up to about eight steps at Γ, and r²SCAN at one other k-point lined up the sheet and the film's middle by the potentials at their atoms. The insulator's edges are medians over 6 cells of the glass alone, which PET-MAD quenched and r²SCAN relaxed. They are from PBE0 with 1/ε∞ of exact exchange, in one snapshot of PET-MAD's zero-point and 300 K vibrations. The sheet is cut from the 2H crystal, as r²SCAN+rVV10 relaxes that. Its edges are the free sheet's in HSE06, each moved as spin–orbit coupling moves r²SCAN's. The code is our DFT code, but for the crystal, the spin–orbit shifts and the glass's ε∞, which are VASP's.", "check_against_measurements": {"summary": "This method failed its check, against 20 barriers for holes by photoemission on MoS₂ and WS₂ of one or more layers. A change of insulator was 1.31 eV off (root mean square), where 0.5 was allowed and predicting no change gives 1.28. The values were 1.0 eV off, and the worst, one each of TiO₂ and ZnO, 2.5 eV. Three changes of channel on silica were 0.95 eV off, against 0.57. Six conduction edges by internal photoemission were from 0.4 eV too low to 1.4 eV too high. These figures are from before hydrogen was tethered to the anions in the melt. The channel's gap, which the barrier for electrons subtracts, is unchecked, as are the density, the permittivity and the bonds.", "properties": {}}, "caveats": ["The barriers rest on the dipoles of the film's faces, which the potential and the assumed amount of hydrogen set, and the standard errors leave that out. The potential feels no long-range field, and nothing keeps a film unpolarised. So a stack's barriers are for the film's middle, between faces whose own can differ by 2 eV. An insulator that is grown on a sheet may meet it quite differently, and its screening of the sheet's gap isn't included.", "A stack has a gap if r²SCAN gives it over 0.3 eV at its one k-point. The others are averaged in, and the mean is unsound if they are the majority.", "By our own rule, a cell is partly crystallised if its cations' strongest Bragg peak is over half a perfect crystal's. Glassy ones have 0.15 to 0.4 of it, and some lie between.", "The hybrid's gaps of these glasses can miss those of real films by about 2 eV either way. Silica's is 9.9 eV against a measured 8.9 (Afanas'ev and Stesmans, 2000).", "The quick quench leaves defects in some films, such as molecules of water, or silicon with under four anions."], "this_stack": {"electron_barrier_ev": 0.792, "hole_barrier_ev": 3.933, "r2scan_gap_at_one_k_point_ev": 1.419}, "mean_of_all_stacks": {"electron_barrier_ev": 0.874, "hole_barrier_ev": 3.851, "percent_with_a_gap": 100.0}, "partly_crystallised": false, "strongest_bragg_peak_of_the_cations": 0.24, "closest_pair_across_without_hydrogen": {"atoms": "Se–O", "angstrom": 2.99}, "hydrogens_on_no_anion": 0, "oxygens_with_two_or_more_hydrogens": 0, "quench_ps": 14.1, "structure_from_learned_potential": {"lattice_angstrom": [[11.424, 0.0, 0.0], [-5.712, 9.894, 0.0], [0.0, 0.0, 27.391]], "sites_fractional": [["W", 0.15, 0.6506, 0.0603], ["Se", 0.8172, 0.3183, 0.0011], ["Se", 0.8186, 0.3194, 0.1225], ["W", 0.3166, 0.9844, 0.0617], ["Se", 0.9833, 0.6518, 0.0001], ["Se", 0.9861, 0.6527, 0.1218], ["W", 0.1511, 0.1527, 0.0614], ["Se", 0.8178, 0.8195, 0.0018], ["Se", 0.8181, 0.8189, 0.122], ["W", 0.3175, 0.485, 0.0613], ["Se", 0.9838, 0.1518, 0.0008], ["Se", 0.9846, 0.1525, 0.1225], ["W", 0.4838, 0.8183, 0.0615], ["Se", 0.151, 0.4839, 0.0], ["Se", 0.1512, 0.4862, 0.122], ["W", 0.4845, 0.3195, 0.062], ["Se", 0.1512, 0.9855, 0.0006], ["Se", 0.1509, 0.9859, 0.1218], ["W", 0.6506, 0.6515, 0.0618], ["Se", 0.3185, 0.3188, 0.0008], ["Se", 0.3173, 0.3188, 0.1225], ["W", 0.8176, 0.9864, 0.062], ["Se", 0.4851, 0.6522, 0.0008], ["Se", 0.4839, 0.6522, 0.1223], ["W", 0.6516, 0.1522, 0.0622], ["Se", 0.3182, 0.8192, 0.0002], ["Se", 0.3152, 0.816, 0.1211], ["W", 0.8185, 0.4859, 0.0616], ["Se", 0.4843, 0.152, 0.0022], ["Se", 0.4834, 0.1511, 0.1225], ["W", 0.9851, 0.8185, 0.0614], ["Se", 0.6513, 0.4855, 0.0011], ["Se", 0.652, 0.486, 0.1225], ["W", 0.9846, 0.3189, 0.0615], ["Se", 0.6513, 0.986, 0.0012], ["Se", 0.6497, 0.9845, 0.1227], ["Al", 0.7715, 0.3743, 0.5213], ["O", 0.041, 0.7053, 0.6296], ["O", 0.5809, 0.7007, 0.6987], ["Ta", 0.0196, 0.6586, 0.5516], ["O", 0.3578, 0.1238, 0.5204], ["Ta", 0.2519, 0.1513, 0.5672], ["Al", 0.8823, 0.2265, 0.4264], ["O", 0.7758, 0.9224, 0.6879], ["O", 0.3646, 0.6534, 0.7713], ["O", 0.271, 0.5456, 0.6428], ["O", 0.7279, 0.4578, 0.3346], ["O", 0.7503, 0.7437, 0.8851], ["Al", 0.4029, 0.0865, 0.64], ["O", 0.9223, 0.947, 0.411], ["O", 0.8819, 0.3629, 0.3946], ["Al", 0.716, 0.8499, 0.2811], ["O", 0.205, 0.7234, 0.5492], ["O", 0.5774, 0.4559, 0.8613], ["O", 0.4033, 0.1283, 0.4078], ["O", 0.1317, 0.6448, 0.7193], ["Al", 0.9264, 0.0241, 0.3553], ["O", 0.7076, 0.1978, 0.3216], ["O", 0.7625, 0.3236, 0.6823], ["O", 0.3949, 0.7211, 0.4392], ["O", 0.6551, 0.6504, 0.4936], ["O", 0.5944, 0.9853, 0.8546], ["O", 0.352, 0.0308, 0.3029], ["O", 0.0139, 0.9895, 0.3118], ["Al", 0.0648, 0.8751, 0.6263], ["Ta", 0.589, 0.3155, 0.8334], ["O", 0.4575, 0.3708, 0.4643], ["O", 0.4175, 0.1915, 0.8077], ["Al", 0.0297, 0.6992, 0.6924], ["O", 0.4979, 0.5359, 0.5808], ["O", 0.5083, 0.9435, 0.372], ["O", 0.6549, 0.1916, 0.5243], ["Ta", 0.1128, 0.6692, 0.3361], ["O", 0.7703, 0.6584, 0.4124], ["O", 0.9656, 0.4843, 0.3014], ["O", 0.7512, 0.7302, 0.3106], ["O", 0.1944, 0.9853, 0.7758], ["O", 0.1403, 0.9285, 0.2314], ["O", 0.7563, 0.2956, 0.8339], ["O", 0.8692, 0.607, 0.7176], ["O", 0.9708, 0.6428, 0.4872], ["Ta", 0.3759, 0.0345, 0.7701], ["Al", 0.9319, 0.0424, 0.665], ["O", 0.5503, 0.1985, 0.8901], ["O", 0.0122, 0.8251, 0.5629], ["Al", 0.281, 0.9184, 0.2521], ["O", 0.2311, 0.0202, 0.616], ["Ta", 0.4727, 0.7984, 0.8134], ["O", 0.6361, 0.3904, 0.7667], ["O", 0.8573, 0.1999, 0.7495], ["O", 0.409, 0.9483, 0.212], ["O", 0.2081, 0.5888, 0.3598], ["O", 0.3593, 0.8777, 0.8049], ["Ta", 0.3689, 0.9912, 0.3655], ["O", 0.9332, 0.1992, 0.6641], ["O", 0.6363, 0.0396, 0.6699], ["Ta", 0.5697, 0.8873, 0.4406], ["Al", 0.0754, 0.386, 0.487], ["Al", 0.25, 0.5706, 0.4183], ["Ta", 0.5742, 0.8519, 0.6651], ["Ta", 0.2616, 0.5991, 0.7112], ["O", 0.2723, 0.3133, 0.5902], ["Ta", 0.6002, 0.7232, 0.5464], ["O", 0.8962, 0.8639, 0.7649], ["O", 0.8954, 0.4775, 0.5665], ["Al", 0.9091, 0.5033, 0.4408], ["Al", 0.9267, 0.9156, 0.5559], ["O", 0.9881, 0.9846, 0.6181], ["O", 0.8843, 0.684, 0.2249], ["Ta", 0.9719, 0.8598, 0.2612], ["Al", 0.3577, 0.254, 0.4212], ["O", 0.7393, 0.435, 0.4635], ["O", 0.9876, 0.7435, 0.3137], ["O", 0.6236, 0.4712, 0.6563], ["Al", 0.6816, 0.0584, 0.3515], ["O", 0.3994, 0.7854, 0.69], ["O", 0.3862, 0.641, 0.5336], ["O", 0.159, 0.5788, 0.4691], ["O", 0.3128, 0.3138, 0.3698], ["Al", 0.0581, 0.9643, 0.7421], ["O", 0.8617, 0.0954, 0.8396], ["Ta", 0.7164, 0.4453, 0.7057], ["Al", 0.1591, 0.2688, 0.3947], ["O", 0.176, 0.1552, 0.4382], ["Al", 0.5549, 0.4162, 0.5975], ["Al", 0.8128, 0.3628, 0.3372], ["O", 0.622, 0.8714, 0.5047], ["O", 0.9749, 0.1954, 0.4727], ["O", 0.0909, 0.0812, 0.5333], ["O", 0.2149, 0.758, 0.2814], ["O", 0.0645, 0.8702, 0.6923], ["O", 0.6388, 0.6471, 0.7916], ["O", 0.3938, 0.0651, 0.7025], ["O", 0.558, 0.8092, 0.2602], ["Al", 0.0139, 0.0614, 0.465], ["O", 0.8826, 0.9074, 0.4948], ["Al", 0.6179, 0.4759, 0.484], ["O", 0.6538, 0.8069, 0.4147], ["Ta", 0.2999, 0.495, 0.5813], ["O", 0.8417, 0.9005, 0.2357], ["O", 0.2131, 0.8317, 0.3795], ["O", 0.1428, 0.4158, 0.5463], ["Al", 0.3003, 0.7157, 0.5], ["Al", 0.7917, 0.7998, 0.4446], ["O", 0.0502, 0.1057, 0.7169], ["O", 0.9639, 0.6107, 0.3865], ["O", 0.4211, 0.9103, 0.4907], ["O", 0.9867, 0.1932, 0.3758], ["Al", 0.0249, 0.2484, 0.7226], ["O", 0.7645, 0.9764, 0.3279], ["O", 0.7611, 0.8035, 0.579], ["Ta", 0.7369, 0.1368, 0.8081], ["O", 0.5808, 0.105, 0.7728], ["O", 0.4885, 0.6896, 0.86], ["O", 0.448, 0.2398, 0.6096], ["O", 0.6431, 0.4236, 0.5451], ["O", 0.5409, 0.8022, 0.6019], ["Al", 0.6092, 0.6267, 0.8548], ["Ta", 0.7152, 0.7892, 0.7485], ["O", 0.7197, 0.0764, 0.4179], ["O", 0.6405, 0.893, 0.7775], ["O", 0.9111, 0.3701, 0.4819], ["Ta", 0.4796, 0.0601, 0.5327], ["Ta", 0.8167, 0.6378, 0.3503], ["O", 0.1818, 0.4011, 0.4338], ["Al", 0.7797, 0.1825, 0.6882], ["O", 0.1561, 0.4108, 0.7283], ["O", 0.4559, 0.0075, 0.5969], ["H", 0.4696, 0.9176, 0.2229], ["H", 0.4761, 0.7395, 0.2747], ["H", 0.9467, 0.5028, 0.2688], ["H", 0.7895, 0.6389, 0.2176], ["H", 0.5518, 0.0243, 0.8746], ["H", 0.7491, 0.7628, 0.9191], ["H", 0.8468, 0.0153, 0.8567], ["H", 0.482, 0.1804, 0.9144]]}, "structure_after_r2scan": {"lattice_angstrom": [[11.424, 0.0, 0.0], [-5.712, 9.894, 0.0], [0.0, 0.0, 27.391]], "sites_fractional": [["W", 0.1029, 0.6296, 0.0555], ["Se", 0.7698, 0.2963, 0.9954], ["Se", 0.7704, 0.2975, 0.1174], ["W", 0.2687, 0.9624, 0.0566], ["Se", 0.936, 0.6303, 0.9948], ["Se", 0.9373, 0.6297, 0.1169], ["W", 0.1032, 0.1301, 0.0563], ["Se", 0.7696, 0.7984, 0.9971], ["Se", 0.7702, 0.7965, 0.1175], ["W", 0.2699, 0.4637, 0.0563], ["Se", 0.9363, 0.1299, 0.9956], ["Se", 0.9375, 0.131, 0.1179], ["W", 0.4363, 0.7971, 0.0567], ["Se", 0.1032, 0.4626, 0.995], ["Se", 0.1034, 0.4642, 0.1171], ["W", 0.4368, 0.2978, 0.0564], ["Se", 0.1031, 0.9635, 0.9952], ["Se", 0.1027, 0.9635, 0.1173], ["W", 0.6026, 0.6295, 0.0567], ["Se", 0.2699, 0.297, 0.9954], ["Se", 0.2699, 0.297, 0.1174], ["W", 0.7698, 0.965, 0.0572], ["Se", 0.4368, 0.6307, 0.9956], ["Se", 0.4363, 0.6301, 0.1176], ["W", 0.6033, 0.1303, 0.0568], ["Se", 0.2706, 0.7972, 0.9951], ["Se", 0.2675, 0.7948, 0.1172], ["W", 0.7699, 0.4636, 0.056], ["Se", 0.4356, 0.1298, 0.9965], ["Se", 0.4356, 0.1302, 0.1175], ["W", 0.9373, 0.7968, 0.0563], ["Se", 0.6033, 0.4641, 0.9951], ["Se", 0.6038, 0.4635, 0.1175], ["W", 0.9368, 0.2969, 0.0564], ["Se", 0.6032, 0.9639, 0.9958], ["Se", 0.6027, 0.9638, 0.118], ["Al", 0.778, 0.379, 0.5222], ["O", 0.0498, 0.7042, 0.6323], ["O", 0.6081, 0.6961, 0.6971], ["Ta", 0.0271, 0.6631, 0.5526], ["O", 0.3532, 0.1292, 0.5293], ["Ta", 0.2395, 0.1455, 0.5774], ["Al", 0.8941, 0.2421, 0.427], ["O", 0.8063, 0.9169, 0.6879], ["O", 0.3772, 0.6437, 0.7737], ["O", 0.278, 0.5551, 0.6457], ["O", 0.7279, 0.4688, 0.3388], ["O", 0.7748, 0.7133, 0.8836], ["Al", 0.4139, 0.0885, 0.642], ["O", 0.9399, 0.975, 0.4081], ["O", 0.8822, 0.3723, 0.3952], ["Al", 0.7223, 0.861, 0.2835], ["O", 0.2145, 0.7354, 0.5521], ["O", 0.5852, 0.4363, 0.8595], ["O", 0.4104, 0.1377, 0.4061], ["O", 0.1469, 0.6586, 0.7227], ["Al", 0.9442, 0.0517, 0.3523], ["O", 0.7083, 0.2084, 0.3231], ["O", 0.7894, 0.331, 0.6831], ["O", 0.4078, 0.7359, 0.4405], ["O", 0.6538, 0.6443, 0.5031], ["O", 0.6246, 0.9758, 0.8541], ["O", 0.3625, 0.0351, 0.3004], ["O", 0.0292, 0.0125, 0.3097], ["Al", 0.0753, 0.873, 0.6277], ["Ta", 0.6006, 0.2976, 0.8335], ["O", 0.4661, 0.3741, 0.4648], ["O", 0.4259, 0.1796, 0.8072], ["Al", 0.0359, 0.7017, 0.6952], ["O", 0.5005, 0.537, 0.5857], ["O", 0.519, 0.9544, 0.3739], ["O", 0.661, 0.1983, 0.5199], ["Ta", 0.1169, 0.6791, 0.3375], ["O", 0.7855, 0.6766, 0.4156], ["O", 0.9639, 0.4987, 0.3026], ["O", 0.7519, 0.7445, 0.3173], ["O", 0.2094, 0.9694, 0.774], ["O", 0.1449, 0.9367, 0.2305], ["O", 0.7793, 0.296, 0.8374], ["O", 0.8729, 0.6141, 0.7197], ["O", 0.9836, 0.6531, 0.4883], ["Ta", 0.3924, 0.0245, 0.7711], ["Al", 0.9581, 0.0485, 0.6665], ["O", 0.5588, 0.1738, 0.8876], ["O", 0.0074, 0.8223, 0.5665], ["Al", 0.2838, 0.9217, 0.2498], ["O", 0.244, 0.0061, 0.6195], ["Ta", 0.496, 0.7899, 0.8138], ["O", 0.6503, 0.3751, 0.7667], ["O", 0.8752, 0.2018, 0.7511], ["O", 0.4054, 0.9439, 0.2083], ["O", 0.2118, 0.5989, 0.3619], ["O", 0.3851, 0.874, 0.8068], ["Ta", 0.3794, 0.0012, 0.3637], ["O", 0.9546, 0.2021, 0.6665], ["O", 0.6629, 0.0378, 0.6733], ["Ta", 0.5801, 0.9021, 0.4422], ["Al", 0.089, 0.4005, 0.4879], ["Al", 0.2615, 0.5873, 0.42], ["Ta", 0.5968, 0.8489, 0.6697], ["Ta", 0.2718, 0.6045, 0.7143], ["O", 0.2653, 0.3145, 0.5938], ["Ta", 0.6115, 0.7383, 0.5487], ["O", 0.9179, 0.8746, 0.7724], ["O", 0.9015, 0.482, 0.5669], ["Al", 0.9129, 0.5125, 0.4412], ["Al", 0.9418, 0.9294, 0.5532], ["O", 0.0328, 0.0162, 0.6163], ["O", 0.8899, 0.678, 0.2405], ["Ta", 0.982, 0.8713, 0.2634], ["Al", 0.3688, 0.2658, 0.4196], ["O", 0.7483, 0.4487, 0.4672], ["O", 0.9981, 0.768, 0.3207], ["O", 0.6317, 0.4622, 0.6585], ["Al", 0.6898, 0.0702, 0.352], ["O", 0.425, 0.7879, 0.6974], ["O", 0.399, 0.6525, 0.5362], ["O", 0.1741, 0.5939, 0.4722], ["O", 0.3291, 0.3353, 0.3696], ["Al", 0.0747, 0.9676, 0.7453], ["O", 0.8918, 0.1034, 0.8403], ["Ta", 0.7301, 0.4424, 0.707], ["Al", 0.1752, 0.2901, 0.3943], ["O", 0.189, 0.1715, 0.436], ["Al", 0.5524, 0.4144, 0.601], ["Al", 0.8125, 0.3743, 0.3381], ["O", 0.6298, 0.8822, 0.507], ["O", 0.9882, 0.2098, 0.4728], ["O", 0.0997, 0.0878, 0.5307], ["O", 0.2101, 0.7626, 0.2811], ["O", 0.0597, 0.8698, 0.693], ["O", 0.661, 0.6333, 0.7898], ["O", 0.4185, 0.0637, 0.704], ["O", 0.5645, 0.8344, 0.2685], ["Al", 0.0314, 0.0793, 0.4647], ["O", 0.8967, 0.9162, 0.4919], ["Al", 0.6196, 0.4763, 0.4892], ["O", 0.6652, 0.8217, 0.4171], ["Ta", 0.3099, 0.5043, 0.5843], ["O", 0.8441, 0.8976, 0.2372], ["O", 0.225, 0.8431, 0.3795], ["O", 0.1552, 0.4308, 0.5476], ["Al", 0.3132, 0.7291, 0.5035], ["Al", 0.8161, 0.8295, 0.4384], ["O", 0.0734, 0.1121, 0.7197], ["O", 0.97, 0.621, 0.3883], ["O", 0.4276, 0.9208, 0.4935], ["O", 0.0032, 0.2181, 0.3749], ["Al", 0.0431, 0.2514, 0.7254], ["O", 0.7802, 0.9979, 0.3271], ["O", 0.7783, 0.8422, 0.5796], ["Ta", 0.7618, 0.1399, 0.8112], ["O", 0.6017, 0.1066, 0.7785], ["O", 0.5167, 0.6821, 0.859], ["O", 0.4353, 0.2414, 0.6167], ["O", 0.6401, 0.4143, 0.5491], ["O", 0.5423, 0.7935, 0.6079], ["Al", 0.6287, 0.6101, 0.8536], ["Ta", 0.742, 0.7779, 0.7483], ["O", 0.7321, 0.0889, 0.4186], ["O", 0.6567, 0.875, 0.7746], ["O", 0.9229, 0.3819, 0.4814], ["Ta", 0.485, 0.0751, 0.5333], ["Ta", 0.822, 0.6508, 0.3521], ["O", 0.1962, 0.4179, 0.4351], ["Al", 0.8014, 0.1867, 0.6897], ["O", 0.1672, 0.4165, 0.7308], ["O", 0.4857, 0.0318, 0.5975], ["H", 0.4771, 0.9311, 0.2209], ["H", 0.4841, 0.7475, 0.2675], ["H", 0.9439, 0.5215, 0.2706], ["H", 0.8205, 0.647, 0.2161], ["H", 0.5792, 0.0101, 0.8752], ["H", 0.7847, 0.7711, 0.9107], ["H", 0.8894, 0.0279, 0.8568], ["H", 0.4931, 0.1528, 0.9136]]}, "definitions": "The barrier for holes is the channel's valence edge less the insulator's, and that for electrons is the insulator's conduction edge less the channel's. By our own rule, the glass's valence edge passes over one filled level for every 20 anions, which in oxides usually puts it 0.2 to 0.7 eV under the highest, and with nitrogen can put it further. Its conduction edge passes over up to as many empty levels that are spread over fewer than ten atoms.", "run_times": ["r²SCAN and HSE06 on the channel in our DFT code, 2 runs (3 to 12 atoms): 24 to 45 s each on 16 vCPUs (AMD EPYC, Intel Xeon).", "melt, quench and vibrations of the glass with PET-MAD, 6 runs (110 atoms): 2,132 to 2,252 s each on 4 vCPUs (AMD EPYC).", "r²SCAN relaxation of the glass in our DFT code, 6 runs (110 atoms): 205 to 323 s each on 16 vCPUs (AMD EPYC, Intel Xeon).", "levels of the glass in our DFT code, once with HSE06 and twice with dielectric-dependent PBE0, 6 runs (110 atoms): 183 to 778 s each on 16 vCPUs (AMD EPYC, Intel Xeon).", "melt and quench of the film with PET-MAD, 16 runs (140 atoms): 968 to 2,696 s each on 4 vCPUs (AMD EPYC, Intel Xeon).", "relaxation of the sheet on the film with PET-MAD and D3, 16 runs (176 atoms): 265 to 704 s each on 4 vCPUs (AMD EPYC, Intel Xeon).", "r²SCAN+rVV10 relaxation of the stack in our DFT code, 16 runs (176 atoms): 73 to 151 s each on 16 vCPUs (AMD EPYC, Intel Xeon)."]}